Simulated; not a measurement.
{"formula": "W2RhPt5", "space_group": "Amm2", "property": "electric field gradients and quadrupole couplings", "method": {"name": "r²SCAN", "program": "dft", "known_error": "These runs use's own PAW data, which differ from the ground state's."}, "notes": ["The gradients are for atoms at rest. Vzz is the tensor's principal value of largest size. A site's number counts its element's sites in the structure's order.", "Spin–orbit coupling is left out, which can move the gradients at and beside W and Pt. In our tests it moved some heavy elements' by next to nothing, and Bi's in Bi₂Se₃ by over half."], "caution": "Some of these results are doubtful; see the notes after them.", "values": {"sites": {"W1": {"Vzz_1e21_V_per_m2": -11.3, "asymmetry": 0.15}, "W2": {"Vzz_1e21_V_per_m2": -14.7, "asymmetry": 0.14}, "Rh": {"Vzz_1e21_V_per_m2": 2.77, "asymmetry": 0.67}, "Pt1": {"Vzz_1e21_V_per_m2": -2.53, "asymmetry": 0.85, "Vzz_axis": "along a"}, "Pt2": {"Vzz_1e21_V_per_m2": -2.17, "asymmetry": 0.94, "Vzz_axis": "towards a neighbouring Rh"}, "Pt3": {"Vzz_1e21_V_per_m2": -4.07, "asymmetry": 0.88, "Vzz_axis": "along a"}}}, "structure": {"cell": {"a": 4.591, "b": 5.488, "c": 9.576}, "sites": [["W", "2a", 0, 0, 0], ["W", "2b", 0.5, 0, 0.3367], ["Rh", "2a", 0, 0, 0.4943], ["Pt", "2b", 0.5, 0, 0.8394], ["Pt", "4d", 0, 0.2431, 0.2526], ["Pt", "4e", 0.5, 0.2444, 0.0822]], "relaxed_in": "r²SCAN", "starting_structure": "a calculated one from the Open Quantum Materials Database"}, "ground_state": {"method": "r²SCAN", "program": "dft", "energy_above_hull_meV_per_atom": 65, "magnetic_order": "none"}, "notes_on_the_results": {"notes": ["By Löwdin's projections in the DFT code, Pt1's d orbitals hold 8.89 electrons, and dxy + dx²−y² − (dxz + dyz)/2 − dz² is −0.06, with z along the axis of Vzz; Pt2's d orbitals hold 8.88 electrons, and dxy + dx²−y² − (dxz + dyz)/2 − dz² is +0.02, with z along the axis of Vzz; Pt3's d orbitals hold 8.89 electrons, and dxy + dx²−y² − (dxz + dyz)/2 − dz² is −0.06, with z along the axis of Vzz. These counts move charge from anions to cations, so they compare only between sites with like neighbours, and to about 0.03 electron. A positive imbalance makes Vzz more positive, but uneven p orbitals, which aren't counted, often outweigh it.", "The gradient at Pt1, Pt2 and Pt3 is what is left of large parts that cancel.", "At W1, W2 and Rh, a coarser mesh of k-points may change the gradient by up to a quarter, or by 0.04 × 10²¹ V/m² where it is small.", "We haven't compared a gradient at W1, W2, Pt1, Pt2 and Pt3 with measurement, so the known error doesn't cover it.", "Where the asymmetry is near 1, Vzz's sign and axis say little."]}, "run_times": {"this_property": ["r²SCAN single point with electric field gradients (8 atoms, 3,240 k-points): 3.7 min on 4 vCPUs (Intel Xeon).", "r²SCAN single point with electric field gradients on a coarser k-mesh as a check (8 atoms, 1,536 k-points): 2.3 min on 4 vCPUs (Intel Xeon).", "r²SCAN single point (8 atoms, 768 k-points): 96 s on 4 vCPUs (Intel Xeon).", "Together these used 31 vCPU-minutes."]}}